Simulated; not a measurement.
{"formula": "Ba2CuMn2F14", "space_group": "C2/c", "property": "relaxed structure and formation energy", "method": {"name": "r²SCAN+U (U = 3 eV on Cu and 1.7 eV on Mn)", "program": "dft", "known_error": "On oxides, oxysalts and halides of mono- and divalent Cu in our tests, each left out of the fit of its elements' energies, it missed measured formation enthalpies by 0.02 eV per atom on average. Its competing phases and elements may have used any of our builds. Put on one zero, their energies agreed within 0.13 meV per atom in nine of ten, but about one magnetic run in fifty ended in another state."}, "notes": ["The hull is built from a list of measured and predicted phases of these elements, in the same method. Most of those were relaxed by a learned potential and then loosely by DFT, which in a few left the potential's cell as it was.", "The energies of the metals with a U, and of O₂, F₂ and Cl₂, each have a shift that is fitted to measured formation enthalpies.", "In our tests on fluorides of Cr and Co, the method favoured the metal's higher valence by about 0.2 eV per metal atom, which bears on the energy above the hull.", "A label such as F1 counts that element's sites, in the structure's order.", "The formation energy is relative to bcc Ba, Cu's fitted energy, Mn's fitted energy and F₂'s fitted energy.", "Our list of phases has no other structure of this formula, so none was compared.", "The relaxed crystal is itself among the listed phases, one from the Materials Project.", "In our tests on five chlorides and bromides, the gap in r²SCAN with a U was up to 1.5 eV too narrow. We have tested no fluoride, whose gap may be several eV too narrow.", "r²SCAN+U can choose the wrong magnetic order, or give one to a crystal that really has none.", "Where Cu is beyond divalent, the gap and the moments can be false: r²SCAN with a U gave both to LaCuO₃, whose films are paramagnetic metals (Wang et al., arXiv:2504.07369, 2025)."], "caution": "Some of these results are doubtful; see the notes after them.", "values": {"formation_energy_eV_per_atom": -3.013, "energy_above_hull_meV_per_atom": 58, "band_gap_eV": 2.66, "gap_is_direct": true, "least_direct_gap_eV": 2.66, "density_g_per_cm3": 4.37, "volume_Å3_per_atom": 14.28, "magnetic_order": "ferrimagnetic", "kind_of_order_is_decided_in_this_method": false, "net_moment_μB_per_formula_unit": 5.0, "dimensions_of_bonding": 3, "is_polar": false, "nearest_neighbours_Å": {"Mn–F": 1.77, "Cu–F": 1.82, "Ba–F": 2.57}, "neighbours": {"Ba": "11 F at 2.57 to 3.16 Å [1 more F at 3.35 Å]", "Cu": "6 F (2 at 1.82, 2 at 2.06 and 2 at 2.31 Å, the nearest two 180° apart) [CuF₆ octahedron, uneven bonds, angles 80 to 100°]", "Mn": "6 F at 1.77 to 1.84 Å [MnF₆ octahedron, angles 86 to 95°]", "F1": "1 Mn at 1.77 Å and 1 Ba at 2.65 Å", "F2": "1 Cu at 1.82 Å and 1 Ba at 2.57 Å", "F3": "1 Mn at 1.84 Å, 1 Cu at 2.06 Å (Mn–F–Cu 136°) and 1 Ba at 2.83 Å", "F4 and F7": "1 Mn at 1.78 to 1.82 Å and 2 Ba at 2.84 to 3.16 Å", "F5": "1 Mn at 1.84 Å, 1 Cu at 2.31 Å (Mn–F–Cu 125°) and 2 Ba at 2.96 and 3.09 Å", "F6": "1 Mn at 1.81 Å and 2 Ba at 2.71 and 2.80 Å"}, "shortest_distances_of_other_pairs_Å": {"Cu–Mn": 3.62, "Ba–Mn": 3.65, "Ba–Cu": 3.83}, "lowest_mixture_of_other_formulas": [{"formula": "BaMnF6", "space_group": "R-3m", "share_of_atoms": 0.842, "formation_energy_eV_per_atom": -3.295, "structure_is_by_analogy": true}, {"formula": "CuF2", "space_group": "P2_1/c", "share_of_atoms": 0.158, "formation_energy_eV_per_atom": -1.878, "structure_is_from": "the Materials Project"}], "energy_above_that_mixture_meV_per_atom": 58}, "structure": {"cell": {"a": 14.008, "b": 5.175, "c": 14.969, "beta": 89.2}, "sites": [["Ba", "8f", 0.1692, 0.4446, 0.127], ["Cu", "4a", 0, 0, 0], ["Mn", "8f", 0.131, 0.4922, 0.3783], ["F", "8f", 0.0131, 0.4404, 0.8431], ["F", "8f", 0.0608, 0.0491, 0.1056], ["F", "8f", 0.0842, 0.3192, 0.4773], ["F", "8f", 0.1407, 0.2121, 0.3098], ["F", "8f", 0.1335, 0.2174, 0.9487], ["F", "8f", 0.1837, 0.3207, 0.7878], ["F", "8f", 0.2506, 0.4302, 0.4199]], "relaxed_in": "r²SCAN+U (U = 3 eV on Cu and 1.7 eV on Mn)", "before_relaxation": {"source": "a calculated one from the Materials Project", "space_group": "C2/c", "cell": {"a": 14.172, "b": 5.373, "c": 15.11, "beta": 90.65}, "sites": [["Ba", "8f", 0.1768, 0.4301, 0.1272], ["Cu", "4a", 0, 0, 0], ["Mn", "8f", 0.1251, 0.4798, 0.3743], ["F", "8f", 0.0041, 0.4358, 0.8477], ["F", "8f", 0.0645, 0.0504, 0.1051], ["F", "8f", 0.0852, 0.2915, 0.4735], ["F", "8f", 0.1256, 0.2186, 0.2973], ["F", "8f", 0.1384, 0.2467, 0.9513], ["F", "8f", 0.1736, 0.3189, 0.7847], ["F", "8f", 0.2475, 0.4009, 0.4098]]}}, "notes_on_the_results": {"notes": ["DFT reaches this structure both by itself and after a learned potential has taken the relaxation's first steps. No distortion of lower symmetry was looked for, except any that an order of spins or orbitals brings, so the crystal may be unstable against one.", "Through its 11 F, Ba shares a face with 1 Mn, edges with 3 Ba, 1 Cu and 3 Mn, and corners with 2 Ba, 2 Cu and 1 Mn. Through its 6 F, Cu shares edges with 2 Ba, and corners with 4 Ba and 4 Mn. Through its 6 F, Mn shares a face with 1 Ba, edges with 3 Ba, and corners with 1 Ba and 2 Cu.", "The magnetic order is undecided, since the lowest states are too close to rank with confidence.", "Occupations of the d shells' natural orbitals, out of 1 for each spin, with U = 3 eV on Cu and 1.7 eV on Mn: Cu, majority 1.00, 0.99 × 3, 0.98 and minority 1.00 × 2, 0.99 × 2, 0.22; Mn, majority 0.99 × 3, 0.41, 0.39 and minority 0.30, 0.29, 0.14, 0.13 × 2.", "The electrons with a U may settle in several states, and this is the lowest that a search found in this cell.", "The band gap is direct, at the zone-boundary point k = (0.5, 0.5, 0). Both edges of the gap belong to the majority spin. Here k is in the reciprocal axes of the conventional cell."]}, "run_times": {"relaxation_and_ground_state": ["The learned potential PET-OMat, first guess at the structure, which DFT may not use (38 atoms): 14 s on 4 vCPUs (AMD EPYC).", "r²SCAN+U single point, 27 runs (spin-polarised): from 12 s (38 atoms, 24 k-points, light settings) to 67 s (38 atoms, 80 k-points) on 16 vCPUs (AMD EPYC), summing to 15 min.", "r²SCAN+U single point (38 atoms, 24 k-points, light settings): 55 s on 4 vCPUs (AMD EPYC).", "r²SCAN+U search for the lowest filling of the orbitals, 3 runs (38 atoms, 5 k-points, spin-polarised, light settings): 45 to 80 s each on 4 vCPUs (AMD EPYC), summing to 3.4 min.", "r²SCAN+U relaxation, 2 runs (38 atoms, spin-polarised, 7 steps): 29 s (12 k-points) and 38 s (24 k-points) on 16 vCPUs (AMD EPYC).", "r²SCAN+U single point with band energies, 2 runs (38 atoms, 80 k-points, spin-polarised): 48 s (bands at 7 k-points) and 77 s (bands at 36 k-points) on 16 vCPUs (AMD EPYC).", "Together these used 5.0 vCPU-hours."]}}